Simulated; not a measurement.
{"formula": "SrZnAl", "space_group": "Cmce", "property": "optical response and colour of a metal", "method": {"name": "r²SCAN", "program": "dft", "known_error": "In our tests on 21 metals, its reflectance near 633 nm missed the measured one by 4 percentage points in the median, but by 19 to 28 in copper, TiN and AuAl₂, and in an earlier test by 38 in VN."}, "notes": ["The spectrum is that of independent particles, without local fields or spin–orbit coupling. The free electrons' damping isn't calculated, but taken as 0.1 eV. The transitions between bands are smeared by 0.1 eV, and their lifetimes, which would smooth peaks and dips, are left out.", "A reflectance is a flat surface's at normal incidence, and the colour is that of its mirror reflection in daylight. They and ε are means over polarisations. The film is free-standing and has that mean ε, and the sunlight is AM1.5G. The sphere is far smaller than the wavelength, and a value for a range is a mean over photon energy. The dip is the lowest clear local minimum from 390 to 750 nm, and its place is only rough.", "The lowest plasmon is taken as the first energy at which ε₁ rises through zero with an ε₂ under 2, or under 5 if that zero is sharp. The strongest peak of energy loss can lie far higher."], "structure": {"cell": {"a": 8.61, "b": 9.165, "c": 7.941}, "sites": [["Sr", "8e", 0.25, 0.1243, 0.25], ["Zn", "8f", 0, 0.1245, 0.5836], ["Al", "8f", 0, 0.1258, 0.9161]], "relaxed_in": "r²SCAN", "starting_structure": "a calculated one from the Alexandria database"}, "values": {"unscreened_plasma_energy_of_free_electrons_eV": 4.1, "least_unscreened_plasma_energy_over_polarisations_eV": 3.68, "polarisation_of_plasmon_and_onset": "along b", "lowest_plasmon_eV": 2.53, "interband_onset_eV": null, "width_of_clear_window_above_plasmon_eV": 0.0, "reflectance_percent": {"450 nm": 29, "550 nm": 56, "633 nm": 73, "650 nm": 74}, "permittivity_at_633_nm": {"ε1": -9.4, "ε2": 5.5}, "dip_in_reflectance": {"wavelength_nm": 480, "reflectance_percent": 23}, "interband_ε2": {"0.5 eV": 56, "0.75 eV": 48, "1 eV": 32, "1.25 eV": 28, "1.5 eV": 17, "2 eV": 4.9, "3 eV": 11, "5 eV": 4.1}, "plasmonic_quality_−ε1/ε2_at_633_nm": 1.7, "colour_CIELAB": {"L*": 79, "a*": 8, "b*": 31, "C*": 32}, "sunlight_absorbed_by_an_opaque_piece_percent": 35, "daylight_through_a_10_nm_film_percent": 61, "width_of_hyperbolic_range_eV": 0.0, "absorption_of_a_small_sphere_in_water_um2_per_um3": {"400 to 700 nm": 33, "700 to 1350 nm": 4.8}, "mean_interband_ε2_from_800_to_2500_nm": 36}, "ground_state": {"method": "r²SCAN", "program": "dft", "energy_above_hull_meV_per_atom": 46, "magnetic_order": "none"}, "notes_on_the_results": {"notes": ["The free electrons' plasma energy is 4.10 eV (3.7 along a, 4.3 along b and 4.3 along c). The plasmon is given for light polarised along b, where the crystal conducts best. With the transitions between bands, the lowest plasmon lies at 2.53 eV, where that polarisation's ε₁ rises through zero and ε₂, with the free electrons' part, is 3.3. With such a loss a zero counts only if its width is under a fifth of its energy, and this one's width is 0.28 eV, which depends on the assumed damping. By axis, the lowest plasmons are: none under 8 eV (a zero at 2.44 eV is too damped) along a, 2.53 eV along b and 2.54 eV along c.", "Up to 8 eV, the mean ε₂ of the transitions between bands has a local peak of 11 at 3.1 eV. For light polarised along b, the ε₂ of the transitions between bands is already over 1 at 0.3 eV, the lowest energy that is looked at, so no onset is given. It is over 1 at the plasmon, so no clear window, in which it would stay under 1, opens there.", "At 633 nm, by axis, ε is −4.6 + 3.4i along a, −11 + 6.5i along b and −12 + 6.6i along c. Depending on the polarisation, it reflects 64% along a, 77% along b and 78% along c, a contrast of 15 points by the unrounded values.", "Between 0.5 and 5 eV, a small sphere of it in water absorbs with its most prominent peak at 2.37 eV, where its cross-section for each volume is 66 μm² per μm³ and ε is −3.4 + 3.2i for the polarisation that absorbs most. By 5 eV that cross-section has risen further, to 125. The sphere's plasmon needs ε₁ near −3.5 and a small ε₂.", "From 3.63 eV to 5.21 eV, ε₁ is negative for one polarisation and positive for another, and that is the widest of several such stretches. But to count as hyperbolic it has to be larger in size than ε₂ in both, and no such range is 0.05 eV wide. Within that stretch it comes nearest at 4.84 eV, where ε is 1.2 + 5.1i along a, −3.5 + 3.7i along b and −3.4 + 3.7i along c.", "The remaining notes are on the crystal's structure and ground state.", "Another structure of this formula, one from Alexandria in space group C2/m, lies 30 meV per atom below the crystal."]}, "run_times": {"this_property": ["r²SCAN single point with independent-particle optics (12 atoms, 192 k-points, 96-point k-mesh for the optics, 159 bands, k·p interpolation between the k-points): 2.8 min on 4 vCPUs (Intel Xeon)."]}}